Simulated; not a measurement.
{"formula": "Na2Mn2SnS6", "space_group": "C2/m", "property": "effective masses", "method": {"name": "r²SCAN without spin–orbit coupling or phonons, as the bare bands' conductivity masses, averaged over each edge's carriers at 300 K", "program": "The DFT code and BoltzTraP2 26.3.1"}, "notes": ["A carrier's mass is the harmonic mean over directions.", "The distance to the next band is the least at one k-point, among the states within 0.1 eV of the edge.", "The moments are held in their order, which a real crystal may have lost at 300 K. Another order, even of nearly the same energy, can halve or double a heavy mass.", "The remaining notes are on the crystal's structure and ground state.", "r²SCAN can choose the wrong magnetic order, or give one to a crystal that really has none."], "caution": "Some of these results are doubtful; see the notes after them.", "structure": {"cell": {"a": 6.578, "b": 10.52, "c": 7.125, "beta": 108.86}, "sites": [["Na", "4g", 0, 0.1719, 0], ["Mn", "4h", 0, 0.3347, 0.5], ["Sn", "2c", 0, 0, 0.5], ["S", "4i", 0.2828, 0, 0.3049], ["S", "8j", 0.2127, 0.1767, 0.7089]], "relaxed_in": "r²SCAN", "starting_structure": "a calculated one from the Alexandria database"}, "values": {"electron_mass_mₑ": 3.3, "electron_masses_by_direction_mₑ": {"along b": 1.4, "at 2° from the normal to the bc plane": 6.2, "at 2° from c": 17}, "electron_density_of_states_mass_mₑ": 7.9, "effective_density_of_conduction_states_at_300_K_per_cm3": 5.5e+20, "distance_to_the_next_conduction_band_of_its_spin_eV": 0.0, "hole_mass_mₑ": 3.9, "hole_masses_by_direction_mₑ": {"at 6° from a": 1.8, "at 6° from the normal to the ab plane": 8.4, "along b": 10}, "hole_density_of_states_mass_mₑ": 8.6, "effective_density_of_valence_states_at_300_K_per_cm3": 6.4e+20, "distance_to_the_next_valence_band_of_its_spin_eV": 0.0}, "ground_state": {"method": "r²SCAN", "program": "dft", "energy_above_hull_meV_per_atom": 12, "magnetic_order": "antiferromagnetic"}, "notes_on_the_results": {"notes": ["The gap of these bands, 1.05 eV, is well under HSE06's, 1.82, but HSE06 can overstate the gaps of such compounds, so either may be the nearer.", "The magnetic cell is twice as large as the crystal's primitive cell. That folds the bands, so the next band can be the same one, brought from another wavevector.", "The remaining notes are on the crystal's structure and ground state.", "Without a U, the gap in r²SCAN of a compound with moments on an open d shell can be several times too narrow."], "on_the_method": {"known_error": "We have no test on magnets or on bands as narrow as its electrons' and holes', whose masses depend strongly on the functional, and whose real carriers often hop as small polarons."}}, "run_times": {"this_property": ["r²SCAN single point with band energies, 6 runs (22 atoms, 108 k-points, spin-polarised): from 7 s (bands at 2 k-points) to 1.9 min (bands at 320 k-points) on 16 vCPUs, summing to 6.7 min.", "BoltzTraP2, band interpolation and Boltzmann transport (22 atoms, 12 bands, 544 irreducible k-points): 6 s on 4 vCPUs (AMD EPYC).", "Together these used 1.8 vCPU-hours."]}}